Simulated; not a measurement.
{"material": "amorphous Si₅₂Al₄₈ oxynitride with 22% N", "family": "silicate, aluminate and oxynitride glasses", "design": {"Al": 48, "Mg": 0, "Sr": 0, "La": 0, "Y": 0, "Sc": 0, "Ta": 0, "Ti": 0, "nitrogen": 22}, "nominal_atomic_percent": {"Si": 20.11, "Al": 18.56, "O": 47.83, "N": 13.49}, "method": "A learned potential (a NEP fitted to r²SCAN) cooled 16 melts of about 399 atoms from 3786 K at 7 K/ps in LAMMPS. Anions were kept from pairing in the melts, and any percentage of N in the name is of the anions. The densities and neighbours are the potential's, at 300 K, over the 16 that stayed amorphous. The mean coordination counts the anions around a cation, which lie within 2.4 Å of Al and 2.1 Å of Si, or 0.1 Å more for nitrogen. The neighbours are counted in the same way. The rest are means over small cells, which the potential quenched faster. r²SCAN in the DFT code relaxed the atoms without spin, in a cell whose volume the potential had set, and HSE06 was run on the result. A gap lies between a cell's highest filled and lowest empty levels at Γ, so tail and defect states count. The formation energy is from the elements' crystals and O₂ and N₂ molecules, with no correction. The quench is many orders of magnitude faster than any real melt's, and the glass has no hydrogen or pores, so a deposited film may be denser or lighter. This composition may crystallise, unmix or lose nitrogen when it is really melted.", "check_against_measurements": {"summary": "This method's density was compared with 56 measurements on bulk silicate, aluminate and oxynitride glasses, of which 23 were new after the potential's last refit. It was 4% low on average and 11% low at worst, in the only glass with Ta, and a change between two glasses was off by 3.7% (root mean square). Only one glass had Ti, and every one with nitrogen also had Mg, Sr, Sc, Y or La. The number density is the same quantity over the known mean mass, so it has the same errors. No deposited film was compared, and nor was any gap, formation energy or coordination number.", "properties": {"density": {"bar": "met", "least_change_taken_as_resolved": "8%"}, "number density": {"bar": "met", "least_change_taken_as_resolved": "8%"}}}, "density_g_per_cm3": {"mean": 2.709, "standard_error": 0.008}, "atoms_per_nm3": {"mean": 80.749, "standard_error": 0.241}, "mean_coordination": {"mean": 4.139, "standard_error": 0.007}, "formation_energy_ev_per_atom": {"mean": -2.521, "standard_error": 0.005}, "r2scan_gap_ev": {"mean": 3.574, "standard_error": 0.151}, "hse06_gap_ev": {"mean": 4.517, "standard_error": 0.15}, "each_glass_density_g_per_cm3": [2.686, 2.709, 2.721, 2.69, 2.707, 2.756, 2.693, 2.685, 2.691, 2.722, 2.643, 2.711, 2.743, 2.686, 2.711, 2.781], "neighbours": {"Al": {"O": {"number": 3.395, "distance_angstrom": 1.828}, "N": {"number": 0.888, "distance_angstrom": 1.886}}, "Si": {"O": {"number": 2.718, "distance_angstrom": 1.645}, "N": {"number": 1.289, "distance_angstrom": 1.724}}}, "small_cells": {"asked": 6, "relaxed": 6, "with_hse06": 6, "whose_relaxation_ended_early": 0, "with_crystalline_order": 0}, "run_times": ["a learned potential's quench at 7 K/ps in LAMMPS, 4 melts to a run, 4 runs (398 to 401 atoms): 3,716 to 3,950 s each on 4 vCPUs (AMD EPYC).", "a learned potential's quench of 6 small cells in LAMMPS (80 atoms): 236 s on 4 vCPUs (AMD EPYC).", "r²SCAN relaxation, 6 runs (78 to 83 atoms): 14 to 52 s each on 16 vCPUs (AMD EPYC, Intel Xeon).", "r²SCAN single point, 6 runs (78 to 83 atoms): 5 to 7 s each on 16 vCPUs (AMD EPYC).", "HSE06 single point, 6 runs (78 to 83 atoms): 10 to 15 s each on 16 vCPUs (AMD EPYC)."]}